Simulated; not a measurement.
{"formula": "EuRuCdH6", "space_group": "F-43m", "property": "magnetic ordering temperature, exchange couplings and magnons", "method": {"name": "r²SCAN+U (U = 5.4 eV on Eu) linear response, with a classical Monte Carlo", "program": "The DFT code and UppASD 6.0.2", "known_error": "It gave 0.5 to 2.9 times the measured one, and came within a quarter for none."}, "notes": ["These values belong to the calculated collinear order, which may well not be the real one, and another order would have others.", "The spins are turned slightly, with all the electrons free to relax, and the energy is mapped on E = −Σ J e·e over pairs of unit vectors, so a positive J favours parallel spins.", "The magnons are from linear spin-wave theory without anisotropy.", "The Curie–Weiss temperature is much rougher than an ordering temperature, and can have the wrong sign where couplings compete.", "A coupling's neighbours are the number of such pairs that an atom of its first site has, on average.", "With the same couplings, quantum spins S would have mean-field and Curie–Weiss temperatures (S + 1)/S times as large as these classical ones.", "The model leaves out the spins' dipolar energy, which matters where they order at a few kelvin.", "With a U the couplings and magnons may still be too strong. Classical spins order too low, which can hide that in the temperature.", "The remaining notes are on the crystal's structure and ground state.", "r²SCAN can make the volume of a compound of divalent Eu 5% too small.", "r²SCAN puts europium's filled 4f states too high, so the real gap may be much wider than r²SCAN's.", "r²SCAN can choose the wrong magnetic order, or give one to a crystal that really has none."], "caution": "The crystal's structure or ground state is in some doubt; see the notes after the results.", "structure": {"cell": {"a": 7.126}, "sites": [["Eu", "4a", 0, 0, 0], ["Ru", "4c", 0.25, 0.25, 0.25], ["Cd", "4b", 0.5, 0.5, 0.5], ["H", "24g", 0.0114, 0.25, 0.25]], "relaxed_in": "r²SCAN", "starting_structure": "a calculated one, made by putting other elements into a structure from the Materials Project or the Crystallography Open Database and relaxing it with the learned potential PET-OMat"}, "values": {"curie_temperature_K": 11, "mean_field_temperature_K": 14, "curie_weiss_temperature_K": 14, "model_keeps_the_order": true, "magnon_bandwidth_meV": 1.5, "spin_wave_stiffness_meV_Å2": 4.4, "exchange_stiffness_pJ_per_m": 0.14, "mean_spins_with_what_they_induce_μB": {"Eu": 7.0}, "chief_couplings": [{"pair": "Eu–Eu", "distance_Å": 5.04, "neighbours": 12, "J_meV": 0.31}, {"pair": "Eu–Eu", "distance_Å": 7.13, "neighbours": 6, "J_meV": -0.03}]}, "ground_state": {"method": "r²SCAN", "program": "dft", "energy_above_hull_meV_per_atom": 0, "magnetic_order": "ferromagnetic", "kind_of_order_is_decided_in_this_method": false}, "notes_on_the_results": {"notes": ["Europium's couplings are weak, so they can be sensitive to the PAW data, to the U, and to the orbitals on which that acts, which here are orthogonalised pseudo-atomic ones.", "In this calculation it is an insulator.", "All of one atom's couplings add up to: Eu +3.61 meV. The model fades them out between 7 and 14 Å, and each sum is of the faded ones, though the chief couplings are given whole.", "In the model this order is stable against every small turn, so no spiral, canting or other order lies lower.", "The response is on a k-mesh of 216 points, with a smearing of 0.05 eV.", "The remaining notes are on the crystal's structure and ground state.", "The magnetic order is undecided, since the lowest states are too close to rank with confidence.", "The gap depends on the order: in r²SCAN and on the same k-points, another state, with opposed spins and no net moment, has a gap that is 0.09 eV wider."]}, "run_times": {"this_property": ["r²SCAN+U single point (9 atoms, 6×6×6 k-mesh, spin-polarised, light settings): 13 s on 4 vCPUs (Intel Xeon).", "r²SCAN+U single point with exchange couplings (9 atoms, 6×6×6 k-mesh, spin-polarised): 1.9 min on 4 vCPUs (Intel Xeon).", "UppASD, classical Heisenberg Monte Carlo temperature scan with the model's ground state and spin waves (1 spin and 67 couplings per cell, supercells of some thousands of spins): 2.4 min on 2 vCPUs (AMD EPYC).", "Together these used 13 vCPU-minutes."]}}